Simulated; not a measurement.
{"fragment": "HCOOH", "formula": "CH2O2", "covered_by": "C6H6*, 2 in the cell, or 1.2 a nm²", "abbreviations": {"C6H6": "benzene, C6H6"}, "face": "Mo(321)", "about": "Part of a network of reactions for the thermal atomic layer deposition of Mo on itself. The slab was cut from the crystal at rev-vdW-DF2's lattice (a = 3.149 Å), and is 8.2 Å thick, with its lowest 45% of atoms held. It has narrow (110) terraces, between close-packed steps. In rev-vdW-DF2's tests of this slab with Cl, CO and an adatom, a finer k-mesh than the energies' moved an energy of adsorption by up to 0.02 eV (0.9%), a wider cell (where the site was the same) by 0.010 eV (0.5%), and more held layers by 0.007 eV (0.4%), where the percentages are of those energies' mean size.", "method": "Plane-wave PAW DFT in our DFT code. rev-vdW-DF2 made the structures and vibrations, from starts that learned potentials proposed, and r²SCAN+rVV10, optB88-vdW and RPBE are single points on those structures. optB88-vdW is close kin to rev-vdW-DF2, so their agreement shows little. RPBE has no dispersion, so it binds large fragments too weakly, to the slab and to each other. A star marks what is adsorbed. Energies are electronic, with no zero-point energy unless they say so. PET-MAD ran with D3 dispersion. The slab is Mo99, with its lowest 45 atoms held, in a cell of 1.67 nm² by 25 Å, with a dipole correction. Its k-mesh is 2×2 shifted for structures and 2×2 shifted for energies, which are extrapolated from a Gaussian smearing of 0.2 eV. Each energy had a search for lower electronic states. rev-vdW-DF2's also tested for a magnet, and the other methods have spin only where it found one. In a bond or a structure the slab's atoms are marked (s) and the layer's (l), and z is from the slab's highest atom under the layer alone. Atoms count as bonded within 1.22 times the sum of their covalent radii plus 0.1 Å, and hollows of different stacking aren't told apart. Wavenumbers are with the slab held still, so by the reduced mass the stretch of a bond to one of its atoms is too low, by up to about half where that atom is much the lighter. The layer is held still too, so the stretch of a heavy atom's bond to one of its light atoms can be several times too low. The layer's copies are spectators, and whatever the equation names is added to them. Every structure has that same count, which stay whole on the slab but are arranged anew, and its energy is taken against the layer alone, as its own search arranged it, which needn't be the lowest way. What is added can squeeze the spectators into the rest of a small cell, which can cost more than on a wide face at this coverage. Only a metal atom that is added, bare or in a complex, may bond to spectators, and not if one of its ligands is their like. Any other bond to one counts as another species, and so as another step. Whether such a layer would form, or last at a process's temperature, isn't tested here.", "the_layer_alone_in_rev-vdW-DF2": {"copies_by_their_bonds": {"C to 1 Mo (×2); C to 2 Mo (×4)": 2}}, "known_errors": ["Against 9 binding energies of H, O and small molecules on Ru, Rh and Ir, derived from measurements, the mean absolute error was 0.33 eV (29% of the mean size) in rev-vdW-DF2, 0.49 (43%) in r²SCAN+rVV10, 0.33 (29%) in optB88-vdW and 0.29 (25%) in RPBE. In rev-vdW-DF2, all of them were too strong. RPBE's error is mostly that of NH₃ and two alkanes, which it binds too weakly or not at all. In rev-vdW-DF2, 7 differences between them of over 0.2 eV (0.61 on average) were 25% off, and 100% had the right sign. So rev-vdW-DF2 missed our pass mark (0.2 eV and 25%, with differences under 50% off and 85% right in sign). Trends between faces are barely tested. No measured case had a halogen, a precursor or a large ligand, or was on Mo or a compound.", "That check is of clean faces. Among spectators only two values were checked, water's binding among O on Ru and CO's barrier to burning among O on Rh (with 0.44 of a layer, against the measured 0.5), and the mean absolute error was 0.18 eV (20% of the mean size) in rev-vdW-DF2, 0.33 (37%) in r²SCAN+rVV10, 0.18 (21%) in optB88-vdW and 0.27 (30%) in RPBE. These are too few for a pass.", "A lower arrangement may exist. A fragment that is no step's reactant has seldom had such a start.", "Of 161 random states and tops on covered faces, a search twice as long from another seed found one lower by over 0.1 eV for 29 (18%), by 1.12 eV at most, and only a higher one for 25. It found one for 1 of the 2 that had none.", "In 14 random cases with no spin in the narrower cells, VASP's r²SCAN+rVV10 gave the saddles' heights over their two ends within 0.008 eV of this program's on average (1.0% of their mean size), and 0.04 eV at worst."], "search": "The learned potential PET-MAD relaxed 65 starts, and then 32 changes to the lowest. Another learned potential relaxed the lowest again. DFT relaxed 4 of the proposed structures.", "reaction": "HCOOH(g) → HCOOH*", "its_energy_eV": {"covered": {"rev-vdW-DF2": -1.82, "r²SCAN+rVV10": -2.1, "optB88-vdW": -1.83, "RPBE": -1.07, "range": "1.03 eV, 60% of their mean size (0.28 eV without RPBE)", "signs": "agree"}, "clean": {"rev-vdW-DF2": -1.76, "r²SCAN+rVV10": -2.05, "optB88-vdW": -1.76, "RPBE": -1.07}}, "rise_from_the_clean_face_eV": {"rev-vdW-DF2": -0.06, "r²SCAN+rVV10": -0.05, "optB88-vdW": -0.07, "RPBE": -0.01, "range": "0.06 eV, of values near zero (0.02 eV without RPBE)", "signs": "too near zero to tell"}, "in_rev-vdW-DF2": {"bonded": "O to 1 Mo (×2); C to 2 Mo", "bonded_on_the_clean_face": "O to 1 Mo (×2); C to 2 Mo", "bonds_to_the_slab_Å": {"O1–Mo(s)": [2.01], "C2–Mo(s)": [2.28, 2.34], "O4–Mo(s)": [2.3]}, "own_bonds_Å": {"O1–C2": 1.35, "C2–H3": 1.1, "C2–O4": 1.46, "O4–H5": 0.99}, "bader_charge_e": -0.84, "bader_charges_e": {"O1": -1.08, "C2": 0.68, "H3": 0.05, "O4": -1.04, "H5": 0.55}, "work_function_eV": {"the_layer_alone": 3.82, "with_it": 3.89}, "wavenumbers_cm-1": "73 122 150 252 400 428 500 565 791 1001 1054 1193 1311 2954 3352", "to_the_nearest_spectators_Å": ["O1–H(l) 2.70", "O4–H(l) 3.47"], "structure_Å": "O1 0.00 0.00 1.96; C2 -0.90 -1.00 1.84; H3 -0.77 -1.84 2.54; O4 -2.30 -0.61 1.94; H5 -2.41 0.27 1.51; Mo(s) 0.46 -0.38 0.04; Mo(s) -1.95 -1.73 -0.04; H(l) -0.27 2.65 1.54; H(l) -5.65 0.31 1.92"}, "notes": ["Some of the clean face's values are from a cell of another width."], "run_times": ["a search for a fragment's layers with the learned potential PET-MAD (207 atoms): 6,317 s on 16 vCPUs (AMD EPYC).", "anneals by molecular dynamics, and relaxations with a learned potential, and not DFT (123 atoms): 147 s on one shared H100.", "relaxations with a learned potential, and not DFT, 2 runs (123 to 128 atoms): 2 s each on one shared H100.", "rev-vdW-DF2 relaxation of a slab in our DFT code, 8 runs (123 to 128 atoms): 201 to 1,179 s each on 16 vCPUs (AMD EPYC, Intel Xeon).", "rev-vdW-DF2 single point on a slab in our DFT code, with a search for lower electronic states, 4 runs (123 to 128 atoms): 87 to 1,463 s each on 16 vCPUs (AMD EPYC, Intel Xeon).", "a search for a fragment's poses with the learned potential PET-MAD (104 atoms): 499 s on 16 vCPUs (Intel Xeon).", "a search for a fragment's poses among spectators with the learned potential PET-MAD (128 atoms): 425 s on 16 vCPUs (Intel Xeon).", "r²SCAN+rVV10 single point on a slab in our DFT code, with a search for lower electronic states, 2 runs (123 to 128 atoms): 241 to 324 s each on 16 vCPUs (AMD EPYC, Intel Xeon).", "optB88-vdW single point on a slab in our DFT code, with a search for lower electronic states, 2 runs (123 to 128 atoms): 144 to 152 s each on 16 vCPUs (Intel Xeon).", "RPBE single point on a slab in our DFT code, with a search for lower electronic states, 2 runs (123 to 128 atoms): 43 to 118 s each on 16 vCPUs (AMD EPYC, Intel Xeon).", "rev-vdW-DF2 force constants of an adsorbate by finite differences in our DFT code (128 atoms): 1,411 s on 16 vCPUs (Intel Xeon)."]}